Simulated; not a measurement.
{"formula": "CdZn2Te3", "space_group": "Cc", "property": "point defect", "of": {"defect": "Cd vacancy"}, "method": {"name": "r²SCAN+rVV10 supercell at one k-point, searched from several starting structures in PBEsol, corrected for its size, and set against HSE06's band edges", "program": "VASP 6.6.1, with our DFT code for the band edges and the permittivity, and pydefect 0.10.1 for the correction"}, "notes": ["Charges from +4 to −2 were calculated, in a supercell of 48 atoms whose images lie 11.6 Å apart. There, at one mean-value k-point, away from Γ, VASP relaxed 25 defect structures with PBEsol, and then, with r²SCAN+rVV10, the best at each charge that the defect held. A relaxation stops, often at its first step in the second functional, once it is predicted to gain under 4 meV more in the first or 8 meV in the second, and that gain is counted. One that runs out of steps may have up to 50 meV left. The size correction (after Kumagai and Oba) uses a static permittivity of 10.4 to 10.5 by axis.", "The remaining notes are on the crystal's structure and ground state.", "The gap in r²SCAN+rVV10 is typically 20 to 30% too narrow, by our tests.", "With spin–orbit coupling a gap in r²SCAN+rVV10 is usually too narrow, so it needn't be nearer the real one than the gap without."], "caution": "Some of these results are doubtful; see the notes after them.", "structure": {"cell": {"a": 7.614, "b": 13.23, "c": 7.596, "beta": 109.18}, "sites": [["Cd", "4a", 0, 0.086, 0], ["Zn", "4a", 0.0006, 0.4169, 0.0019], ["Zn", "4a", 0.0008, 0.2542, 0.5026], ["Te", "4a", 0.1092, 0.4183, 0.3699], ["Te", "4a", 0.133, 0.2598, 0.8716], ["Te", "4a", 0.1357, 0.0927, 0.3904]], "relaxed_in": "r²SCAN+rVV10", "starting_structure": "a calculated one from the Alexandria database"}, "values": {"host_band_gap_eV": 2.01, "stable_charges": [2, -1, -2], "further_charges_may_be_stable": true, "transition_levels": [{"charges": "+2/-1", "above_valence_band_eV": 0.08, "below_conduction_band_eV": 1.93}, {"charges": "-1/-2", "above_valence_band_eV": 0.22, "below_conduction_band_eV": 1.79, "kind": "shallow acceptor"}], "formation_energy_with_fermi_level_at_valence_band_top_eV": {"+4": 2.98, "+3": 2.35, "+2": 2.15, "+1": 3.06, "-1": 2.4, "-2": 2.62}, "formation_energy_with_fermi_level_in_mid_gap_eV": 0.61, "growth_for_these_energies": {"favours_the_defect": "most", "chemical_potentials_from_elements_at_0_K_eV": {"Cd": -1.03}, "in_equilibrium_with": ["the phases into which the crystal would decompose, in its place", "elemental Te", "solid CdTe from the Materials Project"]}, "opposite_growth": {"chemical_potentials_from_elements_at_0_K_eV": {"Cd": 0.0}, "in_equilibrium_with": ["the phases into which the crystal would decompose, in its place", "elemental Cd"], "adds_to_formation_energy_eV": 1.03}}, "ground_state": {"method": "r²SCAN+rVV10", "program": "our DFT code", "energy_above_hull_meV_per_atom": 5, "magnetic_order": "none"}, "notes_on_the_results": {"notes": ["Aligned by the mean electrostatic potential, HSE06's valence-band top lies 0.25 eV below r²SCAN+rVV10's, and its conduction-band bottom 0.21 eV above r²SCAN+rVV10's, whose gap is 1.56 eV with the supercell's settings. These values leave out spin–orbit coupling, which narrows the ground state's gap by 0.27 eV. Unless it is said below, a deep level stays put while those edges move, so its depth changes by that edge's shift.", "The level (+2/−1) takes more than one electron at once (negative U), and there the charge +1 lies 0.83 eV higher and 0 lies 0.03 eV higher by a hydrogen-like estimate. The level (−1/−2) is shallow: no deeper state of its hole was found by a search that began in PBEsol, and a hydrogen-like model with a calculated band mass of 0.45 free-electron masses binds it by roughly 0.22 eV.", "At a charge of −2, its 4 nearest Te (at first 2.81 Å away) move about 0.3 Å inwards. At a charge of +2, one Te atom nearby moves 3.3 Å, into the empty site, and then has 3 Te at 2.90 to 2.96 Å.", "These energies put the crystal 5 meV per atom above its competing phases of other formulas, which is within the functional's error, so it is taken as level with them, which narrows the chemical potentials' range or fixes them.", "At a charge of 0 or above, the vacancy's holes can bond the anions around it in many ways. So further starting structures brought those anions together, or moved one towards the empty site. The most promising new structures, if any, were also relaxed in r²SCAN+rVV10, and count where it finds them clearly lower. A still lower one isn't ruled out. That near the valence-band top, and at so high a charge, (+2/−1) may not lie in the gap at all, given the error of the correction for the cell's size.", "With the Fermi level less than 0.70 eV below the conduction-band bottom its energy is below zero, so it would form until it had pushed the Fermi level back.", "The size correction reaches 1.9 eV, so the energy at a charge of +4 is less sure. At a charge of +2 it has in effect become Te on Cd's site beside a vacancy of Te. No barrier to that change was calculated, so a plain vacancy may persist, with other levels. Only the nearest neighbours are listed, so longer bonds may be left out."], "on_the_method": {"known_error": "This sort of defect wasn't checked systematically, but donors' levels deeper than 0.1 eV were 0.4 eV from measured ones on average, and anion vacancies' 0.6 eV; formation energies were 0.5 eV off for Schottky and Frenkel pairs, nearly all in halides, and a like calculation of neutral oxygen vacancies was 0.8 eV off."}}, "run_times": {"this_property": ["Our DFT code, r²SCAN single point, 2 runs (12 atoms): 14 s (3×3×3 k-mesh) and 1.9 min (5×5×5 k-mesh) on 4 vCPUs.", "Our DFT code, r²SCAN single point with band energies (12 atoms, 3×3×3 k-mesh, bands at 72 k-points): 14 s on 16 vCPUs (AMD EPYC).", "Our DFT code, r²SCAN single point with band energies (12 atoms, 3×3×3 k-mesh, bands at 5 k-points): 17 s on 4 vCPUs (Intel Xeon Platinum 8488C).", "Our DFT code, HSE06 single point (12 atoms, 3×3×3 k-mesh): 80 s on 16 vCPUs (Intel Xeon).", "Our DFT code, r²SCAN single point with band energies (12 atoms, 4×4×4 k-mesh, bands at 4 k-points): 27 s on 4 vCPUs (Intel Xeon Platinum 8488C).", "Our DFT code, r²SCAN DFPT Γ-point phonons, permittivity and Born charges with their ground state (12 atoms, 36 k-points, 135-point k-mesh for the density and further k-points of its own for the field's response): 2.5 min on 16 vCPUs (AMD EPYC).", "pydefect, finite-size charge corrections, 17 runs: 2 to 3 s each on 4 vCPUs (AMD EPYC), summing to 36 s.", "Its runs, timed or not, include those on the perfect crystal, and any on an element, but not those behind its hull of competing phases."]}}